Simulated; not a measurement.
{"formula": "ScNi2Si2", "space_group": "I4/mmm", "property": "surface energy and work function", "of": {"face": "(1 0 3)", "termination": "Ni, with Si at 0.28 Å beneath it as cut"}, "method": {"name": "r²SCAN on a slab", "program": "dft", "known_error": "In our r²SCAN tests, work functions were 0.2 eV too low on average and up to 0.7 (37 faces of 16 crystals), and five elements' mean surface energies within 21% of measurement; compounds' are untested."}, "notes": ["The slab has no spin, so any moment that Ni would take up at the face is left out.", "The surface stress is rough: in our test on one face of a metal, it went from 0.8 to 1.9 N/m with the mesh and the thickness.", "The slab is bare and stoichiometric. A learned potential (PET-OMat) chose its cut and starting positions, from which r²SCAN relaxed it. A reconstruction may have been missed, and no other thickness was tried."], "values": {"surface_energy_J_per_m2": 1.63, "work_function_eV": 4.43, "tensile_surface_stress_averaged_over_directions_N_per_m": 0.8, "outer_atoms_move_out_from_slab_middle_A": {"Ni": -0.32}}, "structure": {"cell": {"a": 3.794, "c": 9.527}, "sites": [["Sc", "2a", 0, 0, 0], ["Ni", "4d", 0, 0.5, 0.25], ["Si", "4e", 0, 0, 0.3782]], "relaxed_in": "r²SCAN", "starting_structure": "a calculated one from the Materials Project", "slab": {"atoms": 30, "thickness_A": 14.6, "surface_cell": {"a": 3.79, "b": 7.66, "gamma": 104.3}}}, "ground_state": {"method": "r²SCAN", "program": "dft", "energy_above_hull_meV_per_atom": 0, "magnetic_order": "none"}, "notes_on_the_results": {"notes": ["The cut breaks 21.3 Sc–Ni (3.05 Å), 14.2 Sc–Si (2.92 Å), 7.1 Ni–Ni (2.68 Å), 7.1 Ni–Si (2.26 Å) and 3.6 Si–Si (2.32 Å) bonds per nm², for the two new faces together."]}, "run_times": {"this_property": ["The learned potential PET-OMat, first guess at the structure, which DFT may not use (5 atoms): 9 s on 4 vCPUs (Intel Xeon).", "The learned potential PET-OMat, screening and relaxations of candidate slabs, 3 runs (at most 112 atoms): from 23 s (1 face) to 2.6 min (13 faces) on 16 vCPUs, summing to 3.6 min.", "r²SCAN relaxation in a fixed cell, 5 runs (cell with vacuum): from 14 s (15 atoms, 100 k-points, 4 steps) to 68 s (30 atoms, 50 k-points, 4 steps) on 16 vCPUs, summing to 3.3 min.", "r²SCAN single point, 6 runs: from 21 s (10 atoms, 1,710 k-points) to 59 s (40 atoms, 90 k-points, cell with vacuum) on 16 vCPUs (AMD EPYC), summing to 4.5 min.", "r²SCAN single point, 4 runs: from 37 s (15 atoms, 225 k-points, cell with vacuum) to 71 s (5 atoms, 3,240 k-points) on 4 vCPUs (AMD EPYC), summing to 3.3 min.", "Together these used 3.3 vCPU-hours.", "These runs were for 5 cuts of its faces together."]}}